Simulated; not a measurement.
{"formula": "Ca2SbF", "space_group": "Cmce", "property": "electric field gradients and quadrupole couplings", "method": {"name": "r²SCAN+rVV10", "program": "dft", "known_error": "In our tests on 74 crystals, 83 quadrupole couplings of various elements lay typically 10% from the measured ones, and within 25% four times in five, though small ones can be far off."}, "notes": ["The gradients are for atoms at rest. Vzz is the tensor's principal value of largest size. A coupling is the size of eQVzz/h, for the isotope's tabulated quadrupole moment Q (Stone, IAEA, INDC(NDS)-0833, 2021). A site's number counts its element's sites in the structure's order.", "Spin–orbit coupling is left out, which can move the gradients at and beside Sb. In our tests it moved some heavy elements' by next to nothing, and Bi's in Bi₂Se₃ by over half.", "The remaining notes are on the crystal's structure and ground state.", "The gap in r²SCAN+rVV10 is typically 20 to 30% too narrow, by our tests."], "caution": "Some of these results are doubtful; see the notes after them.", "values": {"sites": {"Ca1": {"Vzz_1e21_V_per_m2": 1.53, "asymmetry": 0.13, "isotope": "43Ca", "quadrupole_coupling_size_MHz": 1.51, "highest_NQR_line_MHz": 0.324}, "Ca2": {"Vzz_1e21_V_per_m2": 2.15, "asymmetry": 0.65, "isotope": "43Ca", "quadrupole_coupling_size_MHz": 2.12, "highest_NQR_line_MHz": 0.435}, "Sb": {"Vzz_1e21_V_per_m2": -4.35, "asymmetry": 0.25, "Vzz_axis": "at 21° to its shortest bond (to Ca)", "isotope": "121Sb", "quadrupole_coupling_size_MHz": 57.1, "highest_NQR_line_MHz": 16.9}, "F": {"Vzz_1e21_V_per_m2": -1.02, "asymmetry": 0.91}}}, "structure": {"cell": {"a": 6.708, "b": 13.406, "c": 8.82}, "sites": [["Ca", "8e", 0.25, 0.1541, 0.25], ["Ca", "8f", 0, 0.1148, 0.6081], ["Sb", "8f", 0, 0.1668, 0.9416], ["F", "8f", 0, 0.0569, 0.3593]], "relaxed_in": "r²SCAN+rVV10", "starting_structure": "a calculated one from the Alexandria database"}, "ground_state": {"method": "r²SCAN+rVV10", "program": "dft", "energy_above_hull_meV_per_atom": 83, "magnetic_order": "none"}, "notes_on_the_results": {"notes": ["By Löwdin's projections, Sb's p orbital along the axis of Vzz holds 1.43 electrons, and the two across it 1.41 each on average. These counts move charge from anions to cations, so they compare only between sites with like neighbours, and to about 0.03 electron. In our tests an imbalance of under 0.2 electron followed the gradient poorly.", "Where the asymmetry is near 1, Vzz's sign and axis say little."]}, "run_times": {"this_property": ["r²SCAN+rVV10 single point with electric field gradients (16 atoms, 120 k-points): 9 s on 16 vCPUs (AMD EPYC).", "r²SCAN+rVV10 single point (16 atoms, 120 k-points): 34 s on 16 vCPUs (Intel Xeon).", "Together these used 11 vCPU-minutes."]}}